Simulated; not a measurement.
{"formula": "K3YBi2Se6", "space_group": "C2/m", "property": "effective masses", "method": {"name": "r²SCAN+rVV10 without spin–orbit coupling or phonons, as the bare bands' conductivity masses, averaged over each edge's carriers at 300 K", "program": "The DFT code and BoltzTraP2 26.3.1", "known_error": "Without spin–orbit coupling, masses in compounds of Tl, Pb, Bi, Po or At can be far off, and in our tests on two lead chalcogenides were about four times the measured ones or more."}, "notes": ["A carrier's mass is the harmonic mean over directions.", "The distance to the next band is the least at one k-point, among the states within 0.1 eV of the edge.", "Spin–orbit coupling on its heavy atoms can change the masses markedly.", "Values are capped at 50 mₑ. A heavier mass is only rough, and the interpolation's noise can make it far too light.", "Coordinates of k are in the reciprocal axes of the conventional cell.", "The remaining notes are on the crystal's structure and ground state.", "Without spin–orbit coupling, the gap in r²SCAN+rVV10 of a compound of Pb, Bi or Po can be far wider than the real one, as it is in PbTe and Bi₂Te₃.", "With spin–orbit coupling a gap in r²SCAN+rVV10 is usually too narrow, so it needn't be nearer the real one than the gap without."], "structure": {"cell": {"a": 7.348, "b": 12.722, "c": 7.962, "beta": 107.9}, "sites": [["K", "2a", 0, 0, 0], ["K", "4g", 0, 0.3303, 0], ["Y", "2d", 0, 0.5, 0.5], ["Bi", "4h", 0, 0.1663, 0.5], ["Se", "4i", 0.2445, 0, 0.7134], ["Se", "8j", 0.2341, 0.3367, 0.7123]], "relaxed_in": "r²SCAN+rVV10", "starting_structure": "a calculated one from the Alexandria database"}, "values": {"electron_mass_mₑ": 0.51, "electron_masses_by_direction_mₑ": {"along a": 0.34, "along b": 0.35, "normal to the ab plane": 8.1}, "electron_density_of_states_mass_mₑ": 0.89, "effective_density_of_conduction_states_at_300_K_per_cm3": 2.1e+19, "conduction_bottom_at": "zone-boundary point k = (0, 0, 0.5)", "distance_to_the_next_conduction_band_eV": 0.85, "hole_mass_mₑ": 0.89, "hole_masses_by_direction_mₑ": {"along b": 0.58, "along a": 0.62, "normal to the ab plane": "over 50"}, "hole_density_of_states_mass_mₑ": 5.7, "effective_density_of_valence_states_at_300_K_per_cm3": 3.4e+20, "valence_top_at": "zone-boundary point k = (0.5, 0.5, 0)", "distance_to_the_next_valence_band_eV": 0.19}, "ground_state": {"method": "r²SCAN+rVV10", "program": "dft", "energy_above_hull_meV_per_atom": 0, "magnetic_order": "none"}, "notes_on_the_results": {"notes": ["Holes, whose edge lies at the zone-boundary point k = (0.5, 0.5, 0): 0.58 mₑ along b, 0.62 along a and 62 normal to the ab plane, with a harmonic mean of 0.89. Their density-of-states mass, with all bands and valleys, is 5.73 mₑ. At the edge's own wavevector, the next band lies 0.64 eV lower. Among the states within 0.1 eV of the edge, that vertical distance falls to about 0.19 eV."]}, "run_times": {"this_property": ["r²SCAN+rVV10 single point with band energies, 6 runs (12 atoms, 3×3×3 k-mesh): from 10 s (bands at 53 k-points) to 31 s (bands at 320 k-points) on 16 vCPUs, summing to 1.8 min.", "BoltzTraP2, band interpolation and Boltzmann transport (12 atoms, 3 bands, 779 irreducible k-points): 25 s on 4 vCPUs (AMD EPYC).", "Together these used 31 vCPU-minutes."]}}